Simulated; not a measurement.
{"formula": "SbSeI", "space_group": "Pnma", "property": "relaxed structure and ground state", "method": {"name": "HSEsol", "program": "dft", "in_general": "The crystal is relaxed with density functional theory in a plane-wave PAW code, using HSEsol, a hybrid of PBEsol with a quarter of exact exchange at short range, with spin. DFT starts from a learned potential's guess (PET-MAD or PET-OMat) where that lies near the starting structure, and from the starting structure too where the guess goes far. A few collinear magnetic orders are tried wherever a moment survives, and the relaxation keeps the starting symmetry unless such an order lowers it. All this is at 0 K, for perfectly ordered crystals, without zero-point energy, spin–orbit coupling, a Hubbard U or long-range dispersion forces. Here r²SCAN relaxes each crystal first and searches its magnetic orders. HSEsol then relaxes it again on a coarser k-mesh, and its energy is corrected to the usual mesh by the change that r²SCAN shows between the two. In HSE06, where we tested it, that leaves an error of about 2 meV per atom in an insulator, and up to 20 in a metal. Where both functionals give a crystal no moments and a gap of over 0.15 eV, and r²SCAN shows that the coarser mesh displaces its structure, that is corrected in the same way.", "caveats": ["Spin–orbit coupling, which is left out, may narrow this gap. In our tests on 207 iodides, pooled over methods from PBE and r²SCAN to hybrids and G₀W₀, it took 0.2 eV off the gap in the median, and up to 0.5.", "HSEsol keeps HSE06's screening length, which HSE06's authors chose partly by its agreement with 13 solids' measured band gaps, and this crystal may have been among them."]}, "structure": {"cell": {"a": 8.73, "b": 4.102, "c": 10.479}, "sites": [["Sb", "4c", 0.1143, 0.25, 0.1295], ["Se", "4c", 0.3349, 0.25, 0.4558], ["I", "4c", 0.0197, 0.25, 0.6777]], "relaxed_in": "HSEsol", "starting_structure": "a measured one from the Crystallography Open Database", "before_relaxation": {"space_group": "Pnma", "cell": {"a": 8.698, "b": 4.127, "c": 10.412}, "sites": [["Sb", "4c", 0.1183, 0.25, 0.1285], ["Se", "4c", 0.3346, 0.25, 0.4518], ["I", "4c", 0.0156, 0.25, 0.6735]]}}, "values": {"volume_Å3_per_atom": 31.27, "density_g_per_cm3": 5.8, "formation_energy_eV_per_atom": -0.351, "band_gap_eV": 1.96, "least_direct_gap_eV": 2.0, "magnetic_order": "none"}, "measured": ["Measured at an unlisted temperature: a = 8.698 Å, b = 4.127 Å and c = 10.412 Å (Ibanez et al., Journal of Solid State Chemistry, 1983; COD 1008204). The relaxed volume is 0.4% larger. In the measured cell, the relaxed fractional coordinates put every atom within 0.06 Å of its measured place."], "notes_on_the_results": {"notes": ["Relaxed SbSeI: space group Pnma, 12 atoms in the primitive cell, 31.27 Å³ per atom, 5.80 g/cm³", "Neighbours: Sb has 3 Se (1 at 2.60 and 2 at 2.78 Å) and 2 I at 3.11 Å. Se has 3 Sb (1 at 2.60 and 2 at 2.78 Å). I has 2 Sb at 3.11 Å (83° apart). The shortest Sb–Sb distance is 3.94 Å.", "The strongest bonds, judged by their lengths, form chains, and the shortest contact between those is Se–I at 3.60 Å.", "Formation energy: −0.351 eV per atom, from rhombohedral Sb (space group R-3m), trigonal Se (space group P3_121) and solid I₂ (space group Cmce).", "Magnetism: no moments.", "r²SCAN had relaxed the crystal to 33.88 Å³ per atom.", "Band gap (HSEsol): 1.96 eV, indirect, from a point near k = (0, 0, 0.4) to a point near k = (0.36, 0, 0.41). At their nearest, the two edges' k-points lie 0.26 Å⁻¹ apart. The least direct gap is 2.00 eV, at a point near k = (0.25, 0, 0.33). Spin–orbit coupling, which is left out, may narrow this gap. In our tests on 207 iodides, pooled over methods from PBE and r²SCAN to hybrids and G₀W₀, it took 0.2 eV off the gap in the median, and up to 0.5. On this structure r²SCAN's gap is 1.67 eV, from a point near k = (0.33, 0, 0) to a point near k = (0.36, 0, 0.41), and its least direct gap is 1.71 eV. Here k is in the reciprocal axes of the conventional cell."]}, "run_times": {"this_calculation": ["r²SCAN single point, 3 runs (12 atoms): from 6 s (12 k-points) to 12 s (36 k-points, spin-polarised) on 4 vCPUs (AMD EPYC), summing to 29 s.", "r²SCAN relaxation (12 atoms, 36 k-points, 10 steps): 26 s on 4 vCPUs (AMD EPYC).", "r²SCAN relaxation (12 atoms, 96 k-points, 2 steps): 7 s on 16 vCPUs (AMD EPYC).", "HSEsol relaxation (12 atoms, 12 k-points, 9 steps): 6.8 min on 16 vCPUs (AMD EPYC).", "r²SCAN single point with band energies, 2 runs (12 atoms, 36 k-points): 12 s (bands at 68 k-points) and 13 s (bands at 59 k-points) on 16 vCPUs.", "r²SCAN single point with band energies (12 atoms, 36 k-points, bands at 7 k-points): 6 s on 4 vCPUs (AMD EPYC).", "HSEsol single point with band energies (12 atoms, 32 k-points, bands at 7 k-points): 3.7 min on 16 vCPUs (Intel Xeon).", "Together these used 3.0 vCPU-hours."]}}